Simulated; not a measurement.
{"formula": "HoCoGa5", "space_group": "P4/mmm", "property": "relaxed structure and formation energy", "method": {"name": "r²SCAN", "program": "our DFT code", "known_error": "On compounds of trivalent lanthanides with 4f in the core in our tests, it missed measured volumes by 1.5% and five formation enthalpies by 0.1 eV per atom on average. Its competing phases and elements may have used one too. Put on one zero, their energies agreed within 0.13 meV per atom in nine of ten, but about one magnetic run in fifty ended in another state."}, "notes": ["A learned potential took the relaxation's first steps, and DFT finished it. No distortion of lower symmetry was looked for, except any that an order of spins or orbitals brings, so the crystal may be unstable against one.", "The hull is built from a list of measured and predicted phases of these elements, in the same method. Most of those were relaxed by a learned potential and then loosely by DFT, which in a few left the potential's cell as it was.", "The states at the Fermi level are averaged over about 0.1 eV.", "A label such as Ga1 counts that element's sites, in the structure's order.", "Our list of phases has no other structure of this formula, so none was compared.", "Ho is calculated as trivalent, with its 4f electrons held in the core, so their moment and levels are left out. Its PAW file is pslibrary's, regenerated with an added f projector that was set by agreement with VASP.", "Holding 4f in the core leaves false steps in formation energy from one lanthanide to the next. The energy above the hull mostly cancels these steps. r²SCAN puts the magnetic metals Cr, Fe and Co too low in energy beside many of their compounds, so one that has been made can seem unstable, most of all where that element is among its competing phases. In our tests, the formation energies of CoSb, Co₂P, Zr₂Co, HfCo₂, FeGe, FeSi and Cr₃Si lay about 0.1 to 0.2 eV per atom above measured ones, but those of Pt's alloys with Cr or Fe (CrPt₃, FePt, FePt₃ and Fe₃Pt) lay about as far below. A frozen 4f shell overstates the lanthanides' contraction. In our r²SCAN tests against measured cells, insulators' volumes were typically 2% too large with Pr or Nd and 1 to 2% too small with Dy to Tm, against 0.5% too large with Y, La or Lu."], "structure": {"cell": {"a": 4.171, "c": 6.736}, "sites": [["Ho", "1a", 0, 0, 0], ["Co", "1b", 0, 0, 0.5], ["Ga", "1c", 0.5, 0.5, 0], ["Ga", "4i", 0, 0.5, 0.311]], "relaxed_in": "r²SCAN", "before_relaxation": {"source": "a calculated one from the Materials Project", "space_group": "P4/mmm", "cell": {"a": 4.166, "c": 6.738}, "sites": [["Ho", "1a", 0, 0, 0], ["Co", "1b", 0, 0, 0.5], ["Ga", "1c", 0.5, 0.5, 0], ["Ga", "4i", 0, 0.5, 0.3111]]}}, "values": {"formation_energy_eV_per_atom": -0.46, "energy_above_hull_meV_per_atom": 0, "band_gap_eV": 0.0, "states_at_fermi_level_per_eV_per_atom": 0.25, "unenhanced_sommerfeld_coefficient_mJ_per_K2_per_mol_of_atoms": 0.59, "density_g_per_cm3": 8.11, "volume_Å3_per_atom": 16.74, "magnetic_order_without_4f_moments": "none", "dimensions_of_bonding": 3, "is_polar": false, "nearest_neighbours_Å": {"Co–Ga": 2.44, "Ho–Ga": 2.95}, "neighbours": {"Ho": "12 Ga (4 at 2.95 and 8 at 2.96 Å)", "Co": "8 Ga at 2.44 Å [cube]", "Ga1": "4 Ho at 2.95 Å and 8 Ga at 2.96 Å [cuboctahedron]", "Ga2": "2 Co at 2.44 Å, 7 Ga (1 at 2.55, 4 at 2.95 and 2 at 2.96 Å) and 2 Ho at 2.96 Å"}, "shortest_distances_of_other_pairs_Å": {"Ho–Co": 3.37}, "lowest_mixture_of_other_formulas": [{"formula": "Ho4Co3Ga16", "space_group": "P4/mmm", "share_of_atoms": 0.821, "formation_energy_eV_per_atom": -0.521, "structure_is_from": "the Materials Project"}, {"formula": "CoGa3", "space_group": "P4_2/mnm", "share_of_atoms": 0.143, "formation_energy_eV_per_atom": -0.187, "structure_is_from": "the Materials Project"}, {"formula": "Ga", "share_of_atoms": 0.036}], "energy_above_that_mixture_meV_per_atom": -6}, "notes_on_the_results": {"notes": ["The formation energy is relative to hcp Ho (taken without spin, though weak 5d moments would lower it by about 20 meV per atom), ferromagnetic fcc Co (lower in r²SCAN than its usual form) and α-Ga.", "The relaxed crystal is itself among the listed phases, one from the Materials Project, and the Materials Project or the COD lists a sample in its space group.", "No lower state came from starting with parallel or opposed spins."]}, "run_times": {"relaxation_and_ground_state": ["The learned potential PET-OMat, first guess at the structure, which DFT may not use (7 atoms): 8 s on 4 vCPUs (AMD EPYC).", "Our DFT code, r²SCAN single point, 10 runs: from 7 s (7 atoms, 294 k-points, light settings) to 32 s (14 atoms, 144 k-points, spin-polarised, light settings) on 4 vCPUs (AMD EPYC), summing to 2.8 min.", "Our DFT code, r²SCAN relaxation (7 atoms, 384 k-points, 5 steps): 15 s on 4 vCPUs (AMD EPYC).", "Our DFT code, r²SCAN single point with band energies (7 atoms, 384 k-points, bands at 186 k-points): 17 s on 4 vCPUs (AMD EPYC).", "Together these used 14 vCPU-minutes."]}}